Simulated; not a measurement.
{"formula": "LiSc3Cl8", "space_group": "R-3m", "property": "band gap", "method": {"name": "HSE06, without phonons or spin–orbit coupling", "program": "The DFT code, with its own PAW data", "known_error": "We have no test on such magnets, and in our tests on 44 magnetic insulators of 3d metals HSE06 missed the measured gap by 0.7 eV on average."}, "notes": ["The remaining notes are on the crystal's structure and ground state.", "Without a U, r²SCAN+rVV10 can turn an insulating oxide or halide with moments into a metal.", "r²SCAN+rVV10 can give a metal moments that are too large, or that the real one lacks, and can choose the wrong order."], "caution": "The crystal's structure or ground state is in some doubt; see the notes after the results.", "values": {"band_gap_eV": 0.5, "gap_type": null, "least_direct_gap_eV": null, "sizes_of_the_largest_moments_within_atomic_spheres_μB": {"Sc": 0.53}}, "structure": {"cell": {"a": 7.253, "c": 17.809}, "sites": [["Li", "3a", 0, 0, 0], ["Sc", "9e", 0.5, 0, 0], ["Cl", "6c", 0, 0, 0.2489], ["Cl", "18h", 0.1662, 0.8338, 0.0801]], "relaxed_in": "r²SCAN+rVV10", "starting_structure": "a calculated one from the Alexandria database"}, "ground_state": {"method": "r²SCAN+rVV10", "program": "dft", "energy_above_hull_meV_per_atom": 0, "band_gap_eV": 0.0, "magnetic_order": "antiferromagnetic", "kind_of_order_is_decided_in_this_method": false}, "notes_on_the_results": {"notes": ["The band edges were sought over the whole zone, but the least direct gap wasn't.", "HSE06's state is the lowest that the DFT code found in a search among other orbitals, spin states and valences, in the ground state's cell and magnetic order.", "It lies 6.9 meV per atom below the state that HSE06 reaches without a search, which has no gap.", "Atoms of Sc whose moments are alike in size in r²SCAN+rVV10, at about 0.41 μB, have from 0.32 to 0.53 μB in it.", "Its electrons have less symmetry than the structure, which wasn't relaxed in that state.", "A distortion would probably widen the gap.", "The search can miss a lower state, and doesn't try orders of the charges or orbitals that need a larger cell.", "The gap is from a k-mesh of 30 points, and changes by under 1% on one of 84.", "The remaining notes are on the crystal's structure and ground state.", "The crystal's relaxation began in space group C2/m with 12 atoms in the primitive cell, and ended within 0.03 Å of the higher symmetry of space group R-3m.", "The magnetic order is undecided, since the lowest states are too close to rank with confidence."]}, "run_times": {"this_property": ["HSE06 single point (24 atoms, 30 k-points, spin-polarised): 3.5 min on 16 vCPUs (Intel Xeon).", "HSE06 search for a lower state of the electrons (24 atoms, 30 k-points, spin-polarised): 43 min on 16 vCPUs (Intel Xeon).", "HSE06 single point with a search for the band edges (24 atoms, 30 k-points, spin-polarised): 1.9 min on 16 vCPUs (Intel Xeon).", "HSE06 single point with a search for the band edges, on a denser k-mesh (24 atoms, 84 k-points, spin-polarised): 7.0 min on 16 vCPUs (Intel Xeon).", "Together these used 15 vCPU-hours."]}}